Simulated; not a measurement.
{"formula": "Ag2Au8Zn3", "space_group": "Cmmm", "property": "band gap", "method": {"name": "HSE06, without phonons or spin–orbit coupling", "program": "dft", "known_error": "In our tests HSE06 closed several narrow gaps, of up to 0.3 eV, and an optical one of 0.75 eV. A zero can also be false where the real crystal has a lower symmetry."}, "caution": "The crystal's structure or ground state is in some doubt; see the notes after the results.", "structure": {"cell": {"a": 7.189, "b": 14.621, "c": 4.471}, "sites": [["Ag", "4i", 0, 0.234, 0], ["Au", "4j", 0, 0.1188, 0.5], ["Au", "4j", 0, 0.3477, 0.5], ["Au", "8p", 0.2118, 0.397, 0], ["Zn", "2a", 0, 0, 0], ["Zn", "4h", 0.2886, 0, 0.5]], "relaxed_in": "r²SCAN", "starting_structure": "a calculated one from the Alexandria database"}, "values": {"band_gap_eV": 0.0, "band_gap_with_spin_orbit_eV": null}, "ground_state": {"method": "r²SCAN", "program": "dft", "energy_above_hull_meV_per_atom": 89, "band_gap_eV": 0.0, "band_gap_with_spin_orbit_eV": 0.0, "magnetic_order": "none"}, "notes_on_the_results": {"notes": ["HSE06 with spin–orbit coupling wasn't run, since so plain a metal would have no gap with it either.", "The remaining notes are on the crystal's structure and ground state.", "Started from a learned potential's guess instead, DFT relaxes the crystal into another form, with space group Cmmm and 18.57 Å³ per atom, which is 5 meV per atom lower, and which the energy above the hull doesn't count."]}, "run_times": {"this_property": ["HSE06 single point with band energies (13 atoms, 60 k-points, bands at 12 k-points): 28 s on 16 vCPUs (AMD EPYC)."]}}